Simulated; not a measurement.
{"formula": "CsCeZnS3", "space_group": "Cmcm", "property": "effective masses", "method": {"name": "HSE06 without spin–orbit coupling or phonons, as the bare bands' conductivity masses, averaged over each edge's carriers at 300 K", "program": "dft"}, "notes": ["The masses are averaged over any magnetic domains, with the moments held in their order, which a real crystal may have lost at 300 K.", "Holes at 300 K, from the DFT code's levels in HSE06, without spin–orbit coupling, which isn't set up here for magnets. The sums are on a k-mesh of 512 points, which is filled where there are carriers. HSE06's levels were found at 226 distinct points, and give a gap of 3.28 eV.", "The remaining notes are on the crystal's structure and ground state.", "r²SCAN leaves the 4f electron of trivalent Ce at the Fermi level, which can make an insulator a metal. A partly filled 4f shell has several states in r²SCAN, and a calculation can end in one that is up to 0.1 eV per atom above the lowest.", "r²SCAN+rVV10 can choose the wrong magnetic order, or give one to a crystal that really has none."], "caution": "Some of these results are doubtful; see the notes after them.", "values": {"electron_mass_mₑ": 0.74, "electron_mass_in_the_lightest_direction_mₑ": 0.37, "electron_mass_in_the_heaviest_direction_mₑ": 2.4, "electron_density_of_states_mass_mₑ": 0.96, "effective_density_of_conduction_states_at_300_K_per_cm3": 2.4e+19, "hole_mass_mₑ": "over 50", "hole_density_of_states_mass_mₑ": 33, "effective_density_of_valence_states_at_300_K_per_cm3": 4.7e+21}, "structure": {"cell": {"a": 4.134, "b": 15.169, "c": 10.957}, "sites": [["Cs", "4c", 0, 0.2614, 0.25], ["Ce", "4a", 0, 0, 0], ["Zn", "4c", 0, 0.5411, 0.25], ["S", "4c", 0, 0.9503, 0.25], ["S", "8f", 0, 0.3813, 0.5694]], "relaxed_in": "r²SCAN+rVV10", "starting_structure": "a calculated one from the Alexandria database"}, "ground_state": {"method": "r²SCAN+rVV10", "program": "dft", "energy_above_hull_meV_per_atom": 0, "magnetic_order": "antiferromagnetic"}, "notes_on_the_results": {"notes": ["Electrons at 300 K, from the DFT code's levels in HSE06, without spin–orbit coupling, which isn't set up here for magnets. The sums are on a k-mesh of 1,024 points, which is filled where there are carriers. HSE06's levels were found at 130 distinct points, and give a gap of 3.28 eV.", "Over all their valleys, the conductivity mass is 0.37 mₑ along a, 1.09 along c and 2.37 along b, with a harmonic mean of 0.74. The density-of-states mass is 0.96 mₑ, and so the complexity factor is 1.5, which is that mass over the conductivity mass's harmonic mean in all three directions, both unrounded, to the power 3/2. Among the calculated states within 0.1 eV of the edge and the valleys within 0.2 eV, the next band of its spin lies at least 0.28 eV higher at the same wavevector.", "HSE06 can misplace one valley against another by 0.1 eV. The assured values, the least that are left with any one moved that far, though none beyond 0.2 eV is moved towards the edge, are 0.74 mₑ for the density-of-states mass and 1.3 for the complexity factor. With such a move either way, of the farther valleys too, or with none, the conductivity mass is estimated at 0.34 to 0.37 mₑ in whichever direction is then lightest, and 2.30 to 4.50 in the heaviest.", "The magnetic cell is twice as large as the crystal's primitive cell. That folds the bands, so the next band can be the same one, brought from another wavevector.", "Over all their valleys, the conductivity mass is 760 mₑ along a, over 1000 along c and over 1000 along b, with a harmonic mean of over 1000. The density-of-states mass is 32.5 mₑ, and so the complexity factor is 0.0, which is that mass over the conductivity mass's harmonic mean in all three directions, both unrounded, to the power 3/2. Somewhere among the calculated states within 0.1 eV of the edge, the band meets the next of its spin.", "A mass over 50 mₑ is only rough.", "Real carriers in bands so narrow often hop as small polarons, which are left out.", "The remaining notes are on the crystal's structure and ground state.", "Beside the open 4f shell of trivalent Ce, the gap in r²SCAN+rVV10 usually opens at the 4f levels, and one of this size was typically a third of HSE06's in our tests."], "on_the_method": {"known_error": "We have no test on magnets or on bands so narrow, and in our tests on 15 crystals without moments and with gaps over 1 eV, HSE06's electron masses were typically 10% from the measured ones, while holes' are less sure."}}, "run_times": {"this_property": ["HSE06 single point with band energies, 43 runs (24 atoms, 12 k-points, spin-polarised): from 3.9 min (bands at 2 k-points) to 19 min (bands at 9 k-points) on 32 vCPUs, summing to 7.7 h."]}}